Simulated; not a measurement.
{"formula": "MgMnRh2C", "space_group": "P4/mmm", "property": "electric field gradients and quadrupole couplings", "method": {"name": "r²SCAN", "program": "dft", "known_error": "In our tests on 74 crystals, none a known magnet or with a U, 83 quadrupole couplings lay typically 10% from the measured ones, but small ones can be far off, and in four salts with nearly degenerate d orbitals Fe's Mössbauer splittings were mostly 1.6 to 3 times too large."}, "notes": ["The gradients are for atoms at rest. Vzz is the tensor's principal value of largest size. A coupling is the size of eQVzz/h, for the isotope's tabulated quadrupole moment Q (Stone, IAEA, INDC(NDS)-0833, 2021).", "The gradients are those of the magnetic state, whose order, uneven filling of the orbitals or slight distortion can give a site a gradient or an asymmetry that the structure's symmetry forbids. Where it makes a site's atoms differ, the largest is given. An NQR line leaves out the hyperfine field of that order, which would split it.", "The remaining notes are on the crystal's structure and ground state.", "r²SCAN can give a metal moments that are too large, or that the real one lacks, and can choose the wrong order."], "caution": "Some of these results are doubtful; see the notes after them.", "values": {"sites": {"Mg": {"Vzz_1e21_V_per_m2": -0.59, "asymmetry": 0.0, "isotope": "25Mg", "quadrupole_coupling_size_MHz": 2.86, "highest_NQR_line_MHz": 0.859}, "Mn": {"Vzz_1e21_V_per_m2": -12.2, "asymmetry": 0.0, "Vzz_axis": "along c (towards a neighbouring C)", "isotope": "55Mn", "quadrupole_coupling_size_MHz": 97.0, "highest_NQR_line_MHz": 29.1}, "Rh": {"Vzz_1e21_V_per_m2": 4.42, "asymmetry": 0.36}, "C": {"Vzz_1e21_V_per_m2": -1.2, "asymmetry": 0.0}}}, "structure": {"cell": {"a": 4.063, "c": 3.951}, "sites": [["Mg", "1a", 0, 0, 0], ["Mn", "1c", 0.5, 0.5, 0], ["Rh", "2e", 0, 0.5, 0.5], ["C", "1d", 0.5, 0.5, 0.5]], "relaxed_in": "r²SCAN", "starting_structure": "a calculated one from the Alexandria database"}, "ground_state": {"method": "r²SCAN", "program": "dft", "energy_above_hull_meV_per_atom": 80, "magnetic_order": "antiferromagnetic"}, "notes_on_the_results": {"notes": ["By Löwdin's projections, Mn's d orbitals hold 5.65 electrons, and dxy + dx²−y² − (dxz + dyz)/2 − dz² is −0.16, with z along the axis of Vzz. These counts move charge from anions to cations, so they compare only between sites with like neighbours, and to about 0.03 electron. A positive imbalance makes Vzz more positive, but uneven p orbitals, which aren't counted, often outweigh it.", "At Mg, Rh and C, a coarser mesh of k-points may change the gradient by up to a quarter, or by 0.04 × 10²¹ V/m² where it is small."]}, "run_times": {"this_property": ["r²SCAN single point with electric field gradients, 2 runs (10 atoms, spin-polarised): 20 s (1,408 k-points) and 46 s (2,940 k-points) on 16 vCPUs (AMD EPYC).", "r²SCAN single point (10 atoms, 648 k-points, spin-polarised): 2.0 min on 4 vCPUs (Intel Xeon).", "Together these used 26 vCPU-minutes."]}}